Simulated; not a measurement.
{"formula": "Pb3MgBr8", "space_group": "R-3m", "property": "orbital make-up of the electronic states", "method": {"name": "r²SCAN+rVV10, with Löwdin's projections of the states", "program": "our DFT code", "known_error": "In our tests on 61 crystals, our DFT code and VASP agreed within 0.05 eV on a centre and 1 point on a share nine times in ten, but another choice of orbitals often changes a share by 10 to 60% of itself, and typically moves a centre by 0.1 eV, or by 0.3 for an early metal's d and 0.7 for a metal's p."}, "notes": ["Our DFT code projects the states on free atoms' orbitals, made orthogonal by Löwdin's method, and our own script averages over energy, so counts and shares are approximate.", "A shell's centre is the mean energy of the middle 80% of its filled states, over all its element's atoms, and its marks are the means around their 10% and 90% points. Its count includes its share of the bonds, so a formally empty shell has one too.", "Energies are from the valence-band top, and states are counted down to −17 eV. A shell may have gaps between its marks, so its centre is a mean and needn't be a level. Weight in a distant band can pull a mark far out, and the centre too.", "The shares of the highest filled and the lowest empty state are means over any states that are degenerate with them. Those within 0.3 eV can differ, since a flatter band nearby can outweigh that state.", "The rest of the states lies in shells that aren't named, such as most elements' outer s, or in no orbital, as between the atoms. Most metals' empty p shells aren't projected on, so their neighbours' counts and shares take in part of that weight.", "These states are calculated without spin–orbit coupling, which would split Br 4p and Pb 6p.", "The remaining notes are on the crystal's structure and ground state.", "Without spin–orbit coupling, the gap in r²SCAN+rVV10 of a halide of Tl or Pb is typically about 10% too narrow.", "With spin–orbit coupling a gap in r²SCAN+rVV10 is usually too narrow, so it needn't be nearer the real one than the gap without."], "values": {"filled_shells": {"Pb 6s": {"electrons_per_atom": 2.0, "centre_eV": -6.38, "lower_mark_eV": -7.6, "upper_mark_eV": -0.4}, "Pb 6p": {"electrons_per_atom": 1.4, "centre_eV": null, "lower_mark_eV": null, "upper_mark_eV": -1.6}, "Br 4p": {"electrons_per_atom": 5.5, "centre_eV": -1.75, "lower_mark_eV": -3.2, "upper_mark_eV": -0.6}}, "shares_within_0.3_eV_of_the_valence_band_top_percent": {"Br 4p": 82, "Pb 6s": 17, "Pb 6p": 1, "the rest": 1}, "shares_within_0.3_eV_of_the_conduction_band_bottom_percent": {"Pb 6p": 77, "Br 4p": 11, "the rest": 12}, "shares_of_the_highest_filled_state_percent": {"Br 4p": 83, "Pb 6s": 17}, "shares_of_the_lowest_empty_state_percent": {"Pb 6p": 79, "Br 4p": 7, "the rest": 13}}, "structure": {"cell": {"a": 8.564, "c": 18.965}, "sites": [["Pb", "9d", 0.5, 0, 0.5], ["Mg", "3b", 0, 0, 0.5], ["Br", "6c", 0, 0, 0.2567], ["Br", "18h", 0.1498, 0.8502, 0.5828]], "relaxed_in": "r²SCAN+rVV10", "starting_structure": "a calculated one from the Alexandria database"}, "ground_state": {"method": "r²SCAN+rVV10", "program": "our DFT code", "energy_above_hull_meV_per_atom": 48, "magnetic_order": "none"}, "notes_on_the_results": {"notes": ["Part of Pb 6p lies far down, among the s bands, which pull its lower mark down to −14.0 eV, and can pull its centre too, which comes out at −3.78 eV, so neither is given as a value."]}, "run_times": {"this_property": ["Our DFT code, r²SCAN+rVV10 single point with density of states (12 atoms, 4×4×4 k-mesh, 8×8×8 k-mesh for the density of states): 21 s on 16 vCPUs (Intel Xeon)."]}}